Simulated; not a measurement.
{"formula": "Ra2Cr2Ti4O13", "space_group": "C2/m", "property": "orbital make-up of the electronic states", "method": {"name": "r²SCAN+U (U = 1 eV on Cr and 1.4 eV on Ti), with Löwdin's projections of the states", "program": "our DFT code", "known_error": "In our tests on eleven compounds of Cr to Ni, VASP's U, which acts on other orbitals than our DFT code's, gave the d states 1 to 9 points more of the valence edge, in one made the lowest empty state another band's, and moved the d states' centre up by up to 0.4 eV and the anion's p down by up to 0.6 in the five where those were compared, while another choice of orbitals often changes a share by 10 to 60% of itself."}, "notes": ["Our DFT code projects the states on free atoms' orbitals, made orthogonal by Löwdin's method, and our own script averages over energy, so counts and shares are approximate.", "A shell's centre is the mean energy of the middle 80% of its filled states, over all its element's atoms, and its marks are the means around their 10% and 90% points. Its count includes its share of the bonds, so a formally empty shell has one too.", "What a shell has below the lowest energy that is counted, as in the 2s bands of N, O and F, is left out, so its count can be short.", "Energies are from the valence-band top, and states are counted down to −12 eV. A shell may have gaps between its marks, so its centre is a mean and needn't be a level. Weight in a distant band can pull a mark far out, and the centre too.", "The U lowers the filled states of the shell that it acts on and raises the empty ones, so these figures depend on its size.", "The shares of the highest filled and the lowest empty state are means over any states that are degenerate with them. Those within 0.3 eV can differ, since a flatter band nearby can outweigh that state.", "The rest of the states lies in shells that aren't named, such as most elements' outer s, or in no orbital, as between the atoms. Most metals' empty p shells aren't projected on, so their neighbours' counts and shares take in part of that weight.", "The empty d shell of Ra is projected on for the shares, and not for the counts.", "The d shell of Ra is wide enough to take in part of the neighbours' states, so its weight in the filled states can be too high.", "The values leave out spin–orbit coupling.", "The remaining notes are on the crystal's structure and ground state.", "Nearly all the compounds of Ra from which the hull is built are copies of like elements' compounds, so a missing competing phase is likelier than usual.", "In our tests on oxides, the gap in r²SCAN with a U missed measured ones by 0.5 eV on average, and was about as often too wide as too narrow.", "r²SCAN+U can choose the wrong magnetic order, or give one to a crystal that really has none."], "structure": {"cell": {"a": 15.16, "b": 3.943, "c": 9.144, "beta": 98.34}, "sites": [["Ra", "4i", 0.448, 0, 0.231], ["Cr", "4i", 0.2447, 0, 0.7612], ["Ti", "4i", 0.1246, 0, 0.0878], ["Ti", "4i", 0.1691, 0, 0.4358], ["O", "2a", 0, 0, 0], ["O", "4i", 0.0722, 0, 0.3013], ["O", "4i", 0.1329, 0, 0.6168], ["O", "4i", 0.171, 0, 0.919], ["O", "4i", 0.2379, 0, 0.2427], ["O", "4i", 0.3003, 0, 0.5724], ["O", "4i", 0.3661, 0, 0.8852]], "relaxed_in": "r²SCAN+U (U = 1 eV on Cr and 1.4 eV on Ti)", "starting_structure": "a guess, made by putting other elements into another crystal's structure, with its cell estimated from like compounds, by learned potentials and a fit to DFT's volumes"}, "values": {"filled_shells": {"Cr 3d": {"electrons_per_atom": 4.1, "centre_eV": -2.19, "lower_mark_eV": -5.0, "upper_mark_eV": -0.1}, "Ti 3d": {"electrons_per_atom": 2.0, "centre_eV": -3.68, "lower_mark_eV": -5.1, "upper_mark_eV": -1.9}, "O 2p": {"electrons_per_atom": 5.0, "centre_eV": -3.04, "lower_mark_eV": -5.0, "upper_mark_eV": -1.3}}, "shares_within_0.3_eV_of_the_valence_band_top_percent": {"Cr 3d": 52, "O 2p": 41, "Ti 3d": 3, "Ra 6d": 1, "the rest": 3}, "shares_within_0.3_eV_of_the_conduction_band_bottom_percent": {"Ti 3d": 87, "O 2p": 6, "Cr 3d": 5, "Ra 6d": 1, "the rest": 2}, "shares_of_the_highest_filled_state_percent": {"Cr 3d": 51, "O 2p": 43, "Ti 3d": 2, "Ra 6d": 1, "the rest": 3}, "shares_of_the_lowest_empty_state_percent": {"Ti 3d": 90, "O 2p": 5, "Cr 3d": 3, "Ra 6d": 1, "the rest": 1}}, "ground_state": {"method": "r²SCAN+U", "program": "our DFT code", "energy_above_hull_meV_per_atom": 0, "magnetic_order": "antiferromagnetic"}, "run_times": {"this_property": ["Our DFT code, r²SCAN+U single point with density of states, 2 runs (42 atoms, 48 k-points, 384-point k-mesh for the density of states, spin-polarised): 5.2 to 5.8 min each on 16 vCPUs (Intel Xeon).", "Of these, the runs added for the analysis of the shells (methods run: r²SCAN+U) used 83 vCPU-minutes.", "Of these, the runs added for the analysis of the band edges (methods run: r²SCAN+U) used 93 vCPU-minutes.", "A calculation may also rest on runs that weren't added for it."]}}